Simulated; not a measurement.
{"molecule": "Ru(EtCp)(dmpd)", "what": "How (2,4-dimethylpentadienyl)(ethylcyclopentadienyl)ruthenium (DER) ionises, takes up an electron and breaks into ions, in the gas", "formula": "C14H20Ru", "ligands": {"EtCp": "ethylcyclopentadienyl", "dmpd": "2,4-dimethylpentadienyl"}, "about": "Each species is calculated as one molecule in vacuum, in its lowest form found. Molecules are chosen to fill series, and some have never been made.", "series": ["The ions of Ru(dmpd)X, in the gas", "The ions of Ru(EtCp)X, in the gas", "The ions of Ru(EtCp)₂₋ₙ(dmpd)ₙ, in the gas", "Ions by the loss of X from Ru(dmpd)X, in the gas", "Ions by the loss of EtCp from Ru(EtCp)X, in the gas", "Ions by the loss of dmpd from Ru(dmpd)X, in the gas", "Ions by the loss of X from Ru(EtCp)X, in the gas"], "method": {"program": "PySCF 2.15.1, with density fitting. Our own code converges most of its orbitals, by direct minimisation, moves the atoms, and does some of its sums in a faster order.", "structures": "Relaxed in ωB97X-D3(BJ) and def2-TZVP (def2-SVP on C and H past 12 atoms), with core potentials beyond Kr, and with diffuse s and p functions for an anion. Differences of its forces gave the harmonic vibrations. Hirshfeld's charges and spins rest on spherical, spin-restricted Hartree–Fock atoms in their ground configurations, with fractional fillings.", "search": "A neutral's shapes, conformers and spins were searched with the learned potential OrbMol-v2, and then with DFT. Each ion was relaxed in its likely spins, first in def2-SVP, from the neutral's structure, from forms that the potential proposed and, with up to 8 atoms, from stretched and bent ones. It's the lowest form that any start reached, even if its bonds changed. Other isomers weren't searched for, and may lie lower. For Ru(EtCp)(dmpd)⁻, a low form with other bonds that the search had passed over was then tried in ωB97M-V. Whatever its spin, such a further form is given only if, with the shared terms, it's over 0.05 eV below the first in ωB97M-V, and below it in another functional too.", "energies": "Differences of single points on those structures, with all electrons and scalar relativity (X2C), in x2c-TZVPPall with diffuse s, p and d functions (on H, x2c-TZVPall with a diffuse s). Each electronic state is the lowest found in ωB97X-D3(BJ), and the other methods start from it. Open shells are unrestricted, and so is a singlet where that was found to lower it. The main method is ωB97M-V, whose VV10 term is added after convergence, and B2GP-PLYP is a double hybrid. Each species has the spin that is lowest in ωB97M-V, unless all three other functionals put another lower. PBE0, and r²SCAN more so, tend to spread a hole or an extra electron too widely, which makes such ions too stable. An anion counts only if it holds its electron, in ωB97M-V and at its own structure, since the energy of one that doesn't depends on the basis.", "shared_terms": "Every method's value includes the same spin–orbit shift, from two-component X2C with Boettger's screening, in a split-valence basis, with 30% exact and 70% non-collinear Slater exchange, whose spin part is scaled where a transition metal's spin would otherwise change. In tests that scaling itself lowered a state by up to 0.14 eV (2% of an ionisation energy), and which states had it isn't recorded. The shift can also miss much of a degenerate level's lowering, which matters most in small radicals of heavy metals. Adiabatic values and thresholds are for 0 K, with the same unscaled zero-point energies. Vertical ones have none. An affinity is positive where the anion lies below the neutral.", "neutrals_whose_search_was_refined_in_PBE0-D3(BJ)_in_dft": ["Ru(EtCp)(dmpd)", "Ru(dmpd)", "EtCp", "Ru(EtCp)", "dmpd"]}, "checks_against_measurements": ["On 24 measured vertical ionisation energies of transition metals' compounds (d⁰ and d¹⁰ halides and oxides, metallocenes and two carbonyls), ωB97M-V is off by a mean of 0.22 eV (2.3%), which passes the limit of 5% that was set beforehand, as do its trends. It had no case like this one, so this counts as unchecked.", "On 23 measured adiabatic ionisation energies of transition metals' compounds (small oxides, carbonyls, Cp compounds and three monofluorides), ωB97M-V is off by a mean of 0.22 eV (2.9%), which passes the limit of 5% that was set beforehand, as do its trends. It had no case like this one, so this counts as unchecked.", "On 36 measured adiabatic electron affinities of transition metals' compounds (mostly oxides and carbonyls, with only two halides), ωB97M-V is off by a mean of 0.20 eV (9.8%), which passes the limit of 12% that was set beforehand, as do its trends. It had no case like this one, so this counts as unchecked.", "On 14 measured vertical detachment energies (two thirds of them of metal halides' closed-shell anions), ωB97M-V is off by a mean of 0.13 eV (2.7%), but that is too few to judge. It gave no value for 1 more. Its mean signed error is -2.0%, and its largest is 0.22 eV. Its differences between related molecules are 17% off, and 5 of the 5 that are clearly not zero have the right sign. The other methods' mean errors are PBE0-D3(BJ) 11.1% on 14, r²SCAN-D4 15.0% on 14, B2GP-PLYP-D3(BJ) 5.4% on 14, CCSD(T) 1.2% on 14.", "On 16 measured thresholds of dissociative ionisation (of halomethanes, three hydrides and three carbonyls), ωB97M-V is off by a mean of 0.25 eV (2.1%), which passes the limit of 3% that was set beforehand, as do its trends. It had no case like this one, so this counts as unchecked.", "Vertical affinities and the other thresholds have no check of their own."], "check_of_the_search": "120 of these molecules, of up to 25 atoms, were drawn at random and calculated again from other starts, with twice the search. Of 63 main-group ones, 59 kept their ionisation energies and adiabatic affinity within 0.05 eV (about 0.5% of an ionisation energy), and in 1 a value changed by over 0.2 eV or only one search found the ion. Of 57 with a transition metal, 54 kept their ionisation energies and adiabatic affinity within 0.05 eV (about 0.5% of an ionisation energy), and in none a value changed by over 0.2 eV or only one search found the ion.", "check_in_a_second_code": "Psi4 1.11 repeated ωB97M-V's single points for 56 small molecules drawn at random, from its own first guess and with no search for the electronic state. Of 99 adiabatic ionisation energies and affinities, 88 agree within 0.02 eV (about 0.2% of an ionisation energy, or 1% of an affinity), and 9 differ by over 0.1 eV. In 8 of those Psi4's total energies are the higher, as they would be if it stopped in a higher state. The median difference is 0.3 meV. ", "doubts": ["Some of these results are doubtful; see the notes after them."], "ionisation": {"vertical_ionisation_energy": {"eV": {"ωB97M-V": 6.97, "PBE0-D3(BJ)": 6.9, "r²SCAN-D4": 6.88, "B2GP-PLYP-D3(BJ)": 7.14}, "agreement": "They agree on its sign, and span 0.26 eV (4% of ωB97M-V's).", "of_which_eV": {"spin–orbit": -0.01}}, "adiabatic_ionisation_energy": {"eV": {"ωB97M-V": 6.53, "PBE0-D3(BJ)": 6.46, "r²SCAN-D4": 6.43, "B2GP-PLYP-D3(BJ)": 6.66}, "agreement": "They agree on its sign, and span 0.23 eV (4% of ωB97M-V's).", "of_which_eV": {"zero-point": 0.0, "spin–orbit": -0.01}}, "the_ion's_relaxation_from_the_neutral's_structure_in_ωB97M-V_eV": -0.45, "the_orbital_that_is_emptied_in_ωB97M-V": {"percent_on": {"Ru 4d": 77, "C 2p": 18}, "rms_radius_Å": 1.5, "without_that_electron_it_is_a": "doublet"}}, "attachment": {"adiabatic_electron_affinity": {"the_ion_is": "rearranged", "eV": {"ωB97M-V": -0.53, "PBE0-D3(BJ)": -0.51, "r²SCAN-D4": -0.38}, "of_which_eV": {"zero-point": 0.18, "spin–orbit": 0.0}}, "anion's_vertical_detachment_energy": {"the_ion_is": "rearranged", "eV": {"ωB97M-V": 1.1, "PBE0-D3(BJ)": 1.13, "r²SCAN-D4": 1.17, "B2GP-PLYP-D3(BJ)": 1.15}, "agreement": "They agree on its sign, and span 0.07 eV (6% of ωB97M-V's).", "of_which_eV": {"spin–orbit": -0.01}}, "the_extra_electron's_orbital_in_the_relaxed_anion_in_ωB97M-V": {"percent_on": {"Ru 4d": 49, "C 2p": 38, "Ru 5s": 5}, "rms_radius_Å": 2.0, "without_that_electron_it_is_a": "singlet"}, "notes": ["At the neutral's structure, Ru(EtCp)(dmpd)⁻ isn't bound in these calculations, so no vertical affinity is given.", "Ru(EtCp)(dmpd)⁻ has 1 stretched or broken Ru–C bond (3.87 Å).", "A spectrum is unlikely to show the adiabatic value, since that form is so unlike the neutral, and a barrier may lie between them.", "In ωB97M-V a doublet form of Ru(EtCp)(dmpd)⁻ with the neutral's bonds lies 0.16 eV higher at 0 K, and gives an affinity of -0.69 eV.", "In ωB97M-V the anion lies above the neutral and a free electron, so it's at best metastable."]}, "breaking": {"a_threshold_is": "The least energy that an electron has to bring, for two parts at rest in their lowest forms. An ion can appear later than that, since no barrier or rate of breaking is calculated, and attachment happens only at the molecule's resonances, which aren't calculated either. A negative threshold means that the step gives out energy. To break a bond into neutrals or an ion pair, an electron usually has to excite the molecule first, which can take several eV more than the energy given. Only the breaks that are listed were calculated, and another, such as one within a ligand or the loss of H2 or HX, may need less.", "breaks": [{"parts": [{"species": "Ru(dmpd)", "name": "(2,4-dimethylpentadienyl)ruthenium", "spins": {"Ru(dmpd)": "doublet", "Ru(dmpd)⁺": "singlet", "Ru(dmpd)⁻": "triplet"}, "in_ωB97M-V_eV": {"adiabatic ionisation energy": 5.59, "adiabatic electron affinity": 0.48}}, {"species": "EtCp", "name": "ethylcyclopentadienyl radical", "spins": {"EtCp": "doublet", "EtCp⁺": "triplet", "EtCp⁻": "singlet"}, "in_ωB97M-V_eV": {"adiabatic ionisation energy": 7.92, "adiabatic electron affinity": 1.67}}], "thresholds": [{"bond dissociation energy at 0 K": "Ru(EtCp)(dmpd) → Ru(dmpd) + EtCp", "eV": {"ωB97M-V": 5.39, "PBE0-D3(BJ)": 5.26, "r²SCAN-D4": 5.2, "B2GP-PLYP-D3(BJ)": 5.8}, "agreement": "They agree on its sign, and span 0.60 eV (11% of ωB97M-V's).", "of_which_eV": {"zero-point": -0.22, "spin–orbit": -0.02}}, {"dissociative ionisation": "e⁻ + Ru(EtCp)(dmpd) → Ru(dmpd)⁺ + EtCp + 2 e⁻", "eV": {"ωB97M-V": 10.98, "PBE0-D3(BJ)": 10.81, "r²SCAN-D4": 10.74, "B2GP-PLYP-D3(BJ)": 11.25}, "agreement": "They agree on its sign, and span 0.51 eV (5% of ωB97M-V's).", "of_which_eV": {"zero-point": -0.15, "spin–orbit": 0.0}, "dissociation_energy_of_Ru(EtCp)(dmpd)⁺_into_these_in_ωB97M-V_eV": 4.45}, {"dissociative ionisation": "e⁻ + Ru(EtCp)(dmpd) → Ru(dmpd) + EtCp⁺ + 2 e⁻", "eV": {"ωB97M-V": 13.31, "PBE0-D3(BJ)": 13.08, "r²SCAN-D4": 12.96, "B2GP-PLYP-D3(BJ)": 13.61}, "agreement": "They agree on its sign, and span 0.65 eV (5% of ωB97M-V's).", "of_which_eV": {"zero-point": -0.19, "spin–orbit": -0.02}, "dissociation_energy_of_Ru(EtCp)(dmpd)⁺_into_these_in_ωB97M-V_eV": 6.78}, {"dissociative attachment": "e⁻ + Ru(EtCp)(dmpd) → Ru(dmpd)⁻ + EtCp", "eV": {"ωB97M-V": 4.91, "PBE0-D3(BJ)": 4.69, "r²SCAN-D4": 4.49, "B2GP-PLYP-D3(BJ)": 5.19}, "agreement": "They agree on its sign, and span 0.70 eV (14% of ωB97M-V's).", "of_which_eV": {"zero-point": -0.29, "spin–orbit": -0.01}, "dissociation_energy_of_Ru(EtCp)(dmpd)⁻_into_these_in_ωB97M-V_eV": 4.39}, {"dissociative attachment": "e⁻ + Ru(EtCp)(dmpd) → Ru(dmpd) + EtCp⁻", "eV": {"ωB97M-V": 3.72, "PBE0-D3(BJ)": 3.65, "r²SCAN-D4": 3.63, "B2GP-PLYP-D3(BJ)": 4.07}, "agreement": "They agree on its sign, and span 0.44 eV (12% of ωB97M-V's).", "of_which_eV": {"zero-point": -0.24, "spin–orbit": -0.02}, "dissociation_energy_of_Ru(EtCp)(dmpd)⁻_into_these_in_ωB97M-V_eV": 3.2}, {"ion pair": "e⁻ + Ru(EtCp)(dmpd) → Ru(dmpd)⁺ + EtCp⁻ + e⁻", "eV": {"ωB97M-V": 9.31, "PBE0-D3(BJ)": 9.2, "r²SCAN-D4": 9.17, "B2GP-PLYP-D3(BJ)": 9.52}, "agreement": "They agree on its sign, and span 0.35 eV (4% of ωB97M-V's).", "of_which_eV": {"zero-point": -0.17, "spin–orbit": 0.0}}]}, {"parts": [{"species": "Ru(EtCp)", "name": "(ethylcyclopentadienyl)ruthenium", "spins": {"Ru(EtCp)": "doublet", "Ru(EtCp)⁺": "singlet", "Ru(EtCp)⁻": "triplet"}, "in_ωB97M-V_eV": {"adiabatic ionisation energy": 5.52, "adiabatic electron affinity": 0.38}}, {"species": "dmpd", "name": "2,4-dimethylpentadienyl radical", "spins": {"dmpd": "doublet"}, "notes": ["Its ions weren't calculated here."]}], "thresholds": [{"bond dissociation energy at 0 K": "Ru(EtCp)(dmpd) → Ru(EtCp) + dmpd", "eV": {"ωB97M-V": 5.16, "PBE0-D3(BJ)": 5.1, "r²SCAN-D4": 5.1, "B2GP-PLYP-D3(BJ)": 5.72}, "agreement": "They agree on its sign, and span 0.62 eV (12% of ωB97M-V's).", "of_which_eV": {"zero-point": -0.22, "spin–orbit": -0.02}}, {"dissociative ionisation": "e⁻ + Ru(EtCp)(dmpd) → Ru(EtCp)⁺ + dmpd + 2 e⁻", "eV": {"ωB97M-V": 10.68, "PBE0-D3(BJ)": 10.61, "r²SCAN-D4": 10.62, "B2GP-PLYP-D3(BJ)": 11.11}, "agreement": "They agree on its sign, and span 0.50 eV (5% of ωB97M-V's).", "of_which_eV": {"zero-point": -0.14, "spin–orbit": -0.01}, "dissociation_energy_of_Ru(EtCp)(dmpd)⁺_into_these_in_ωB97M-V_eV": 4.15}, {"dissociative attachment": "e⁻ + Ru(EtCp)(dmpd) → Ru(EtCp)⁻ + dmpd", "eV": {"ωB97M-V": 4.78, "PBE0-D3(BJ)": 4.59, "r²SCAN-D4": 4.44, "B2GP-PLYP-D3(BJ)": 5.22}, "agreement": "They agree on its sign, and span 0.78 eV (16% of ωB97M-V's).", "of_which_eV": {"zero-point": -0.25, "spin–orbit": -0.03}, "dissociation_energy_of_Ru(EtCp)(dmpd)⁻_into_these_in_ωB97M-V_eV": 4.25}]}], "notes": ["Some or all of the channels that give an ion of dmpd are missing here, and they may need much less than those given."]}, "structures": [{"species": "Ru(EtCp)(dmpd)", "spin": "singlet", "in_ωB97X-D3(BJ)": {"parts": [{"part": "Ru", "count": 1, "Hirshfeld_charge_e": 0.34}, {"part": "EtCp", "count": 1, "distances_Å": {"Ru–C": [2.182, 2.189, 2.191, 2.194, 2.207]}, "Hirshfeld_charge_e": -0.11}, {"part": "dmpd", "count": 1, "distances_Å": {"Ru–C": [2.133, 2.134, 2.146, 2.146, 2.159]}, "Hirshfeld_charge_e": -0.24}], "angles_degrees": {"EtCp–Ru–dmpd": [174]}, "zero_point_energy_eV": 8.311, "atoms_Å": "Ru 0.000 0.000 0.000; C -0.734 1.879 0.852; C -1.853 0.997 0.666; C -2.775 0.508 1.751; C -3.389 -0.862 1.477; C -1.943 0.715 -0.729; C -0.887 1.414 -1.406; C -0.145 2.144 -0.425; H -0.410 2.288 1.809; H -2.212 0.484 2.698; H -3.576 1.256 1.889; H -2.598 -1.609 1.309; H -4.031 -0.844 0.581; H -4.013 -1.190 2.323; H -2.680 0.067 -1.200; H -0.706 1.408 -2.480; H 0.705 2.798 -0.618; C 0.172 -1.850 -1.074; C 1.405 -1.122 -1.149; C 1.959 -0.672 -2.483; C 2.058 -0.654 0.038; C 1.501 -0.669 1.359; C 2.146 0.213 2.406; C 0.278 -1.363 1.634; H -0.359 -1.946 -2.029; H 0.068 -2.729 -0.439; H 1.147 -0.554 -3.214; H 2.656 -1.430 -2.881; H 2.498 0.284 -2.403; H 2.931 -0.012 -0.112; H 2.662 1.075 1.957; H 2.883 -0.366 2.989; H 1.388 0.587 3.109; H 0.145 -2.409 1.359; H -0.179 -1.112 2.599"}}, {"species": "Ru(EtCp)(dmpd)⁺", "spin": "doublet", "⟨S²⟩_in_ωB97M-V": 0.76, "starts_relaxed": {"by the learned potential": 34, "by DFT": 3}, "in_ωB97X-D3(BJ)": {"parts": [{"part": "Ru", "count": 1, "Hirshfeld_charge_e": 0.47, "Hirshfeld_spin": 0.7}, {"part": "EtCp", "count": 1, "distances_Å": {"Ru–C": [2.187, 2.196, 2.204, 2.205, 2.233]}, "Hirshfeld_charge_e": 0.26, "Hirshfeld_spin": 0.11}, {"part": "dmpd", "count": 1, "distances_Å": {"Ru–C": [2.177, 2.179, 2.196, 2.209, 2.212]}, "Hirshfeld_charge_e": 0.27, "Hirshfeld_spin": 0.19}], "angles_degrees": {"EtCp–Ru–dmpd": [164]}, "zero_point_energy_eV": 8.316, "atoms_Å": "Ru 0.000 0.000 0.000; C -1.044 1.735 0.872; C -2.013 0.951 0.171; C -3.226 0.295 0.768; C -3.466 -1.134 0.282; C -1.593 0.898 -1.200; C -0.405 1.688 -1.345; C -0.063 2.202 -0.060; H -1.068 1.953 1.940; H -3.132 0.317 1.865; H -4.096 0.928 0.522; H -2.618 -1.788 0.544; H -3.607 -1.178 -0.809; H -4.370 -1.552 0.748; H -2.113 0.380 -2.004; H 0.136 1.865 -2.274; H 0.788 2.843 0.171; C 0.192 -1.932 -0.984; C 1.383 -1.211 -1.224; C 1.791 -0.895 -2.643; C 2.116 -0.561 -0.176; C 1.799 -0.422 1.215; C 2.578 0.610 1.995; C 0.667 -1.030 1.801; H -0.413 -2.188 -1.858; H 0.091 -2.628 -0.151; H 0.917 -0.882 -3.310; H 2.465 -1.690 -3.000; H 2.322 0.064 -2.724; H 2.919 0.093 -0.525; H 3.017 1.383 1.349; H 3.399 0.102 2.527; H 1.944 1.091 2.754; H 0.387 -2.062 1.592; H 0.380 -0.681 2.797"}}, {"species": "Ru(EtCp)(dmpd)⁻", "spin": "doublet", "⟨S²⟩_in_ωB97M-V": 0.76, "spins_relaxed": ["doublet", "quartet"], "starts_relaxed": {"by the learned potential": 34, "by DFT": 4}, "in_ωB97X-D3(BJ)": {"parts": [{"part": "Ru", "count": 1, "Hirshfeld_charge_e": 0.28, "Hirshfeld_spin": 0.68}, {"part": "EtCp", "count": 1, "distances_Å": {"Ru–C": [2.206, 2.219, 2.225, 2.246, 2.273]}, "Hirshfeld_charge_e": -0.55, "Hirshfeld_spin": 0.14}, {"part": "dmpd", "count": 1, "distances_Å": {"Ru–C": [2.051, 2.122, 2.127, 3.014, 3.871]}, "Hirshfeld_charge_e": -0.73, "Hirshfeld_spin": 0.19}], "angles_degrees": {"EtCp–Ru–dmpd": [167]}, "zero_point_energy_eV": 8.131, "atoms_Å": "Ru 0.000 0.000 0.000; C -0.545 2.026 0.723; C -1.758 1.264 0.693; C -2.646 0.938 1.866; C -1.884 0.449 3.100; C -1.972 0.851 -0.656; C -0.920 1.387 -1.476; C -0.034 2.116 -0.623; H -0.119 2.513 1.601; H -3.249 1.827 2.136; H -3.363 0.162 1.549; H -1.186 1.219 3.466; H -1.285 -0.440 2.844; H -2.573 0.197 3.925; H -2.814 0.249 -1.001; H -0.830 1.275 -2.558; H 0.850 2.674 -0.935; C 0.291 -1.983 -0.697; C 1.500 -1.189 -0.737; C 2.190 -0.859 -2.041; C 1.968 -0.621 0.513; C 2.017 -1.287 1.832; C 2.150 -0.333 3.002; C 1.976 -2.621 2.051; H -0.114 -2.310 -1.665; H 0.128 -2.713 0.106; H 1.468 -0.863 -2.875; H 2.988 -1.591 -2.278; H 2.653 0.142 -1.997; H 2.736 0.163 0.411; H 1.300 0.367 3.012; H 3.066 0.275 2.893; H 2.200 -0.864 3.966; H 1.970 -3.025 3.070; H 1.921 -3.331 1.223"}}], "notes_on_the_results": {"doubts": ["The methods disagree on the spin of EtCp⁺: the singlet is lower in ωB97M-V, by up to 0.08 eV. The relaxed EtCp⁺ is taken as the triplet in every method.", "The methods disagree on the spin of Ru(EtCp)⁻: the quintet is lower in ωB97M-V, by up to 0.06 eV. The relaxed Ru(EtCp)⁻ is taken as the triplet in every method.", "In the reference determinant of B2GP-PLYP-D3(BJ), dmpd is a mixture of spins (⟨S²⟩ is 0.94, against 0.75 for a pure doublet), which makes B2GP-PLYP-D3(BJ) less sure."]}, "run_times": ["ωB97X-D3(BJ) relaxations of a neutral species, with its vibrations, and its single points in four functionals and with spin–orbit coupling, and its ions at that structure, its Hartree–Fock orbitals and its dipole in small fields, in PySCF (35 atoms): 4,300 s on 16 vCPUs (AMD EPYC).", "search over the ions' shapes, conformers and spins, with the learned potential OrbMol-v2, 4 runs (16 to 35 atoms): 91 to 868 s each on 4 vCPUs (AMD EPYC).", "ωB97X-D3(BJ) relaxations of a cation, with its vibrations, and its single points in four functionals and with spin–orbit coupling, in PySCF (35 atoms): 7,643 s on 16 vCPUs (Intel Xeon).", "ωB97X-D3(BJ) relaxations of an anion, with its vibrations, and its single points in four functionals and with spin–orbit coupling, in PySCF, 2 runs (35 atoms): 2,666 to 7,715 s each on 16 vCPUs (AMD EPYC).", "ωB97X-D3(BJ) relaxations of a neutral species, with its vibrations, and its single points in four functionals and with spin–orbit coupling, and its ions at that structure, its Hartree–Fock orbitals and its dipole in small fields, in PySCF, 3 runs (16 to 19 atoms): 939 to 2,824 s each on 8 vCPUs (AMD EPYC, Intel Xeon).", "ωB97X-D3(BJ) relaxations of a cation, with its vibrations, and its single points in four functionals and with spin–orbit coupling, in PySCF, 3 runs (16 to 19 atoms): 622 to 951 s each on 8 vCPUs (AMD EPYC).", "ωB97X-D3(BJ) relaxations of an anion, with its vibrations, and its single points in four functionals and with spin–orbit coupling, in PySCF, 3 runs (16 to 19 atoms): 391 to 3,574 s each on 8 vCPUs (AMD EPYC, Intel Xeon).", "ωB97X-D3(BJ) relaxations of a neutral species, with its vibrations, and its single points in four functionals and with spin–orbit coupling, in PySCF (18 atoms): 446 s on 8 vCPUs (AMD EPYC)."]}